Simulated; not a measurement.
{"material": "amorphous SiO₂/largely crystalline HfO₂ with an oxide layer of 50% Be and 50% Ti", "family": "dipole layers between amorphous silica and largely crystalline hafnia", "design": {"dopant": "Ti", "codopant": "Be", "share": 50}, "added_cations_1e14_per_cm2": {"Be": 3.63, "Ti": 3.63}, "method": "Learned potentials made this structure. NEP89 quenched the two films, and PET-MAD relaxed them, and then, with every mass set to 25 u, melted the middle of the stack at 5000 K, held it at 3200 K for 4.5 ps, cooled it to 1400 K in 9 ps and then to 100 K, and relaxed it. r²SCAN at 500 eV (PAW, Γ point, dipole correction) then relaxed it for up to 12 steps, towards 0.12 eV/Å. Atoms tagged 0 stayed where the potentials put them, and those tagged 2 moved as one body. The undoped stacks' and crystalline oxides' values were calculated beforehand in the DFT code, with the same PAW files. A threshold shift is the vacuum step of a blank, which is the same stack with a layer of HfO₂, less this stack's.", "check_against_measurements": "This method missed its check: for six elements, differences between mean shifts were 0.32 V off, where 0.25 was allowed and predicting no change gives 0.44. That supports a large change's direction, and not its size. The other quantities are unchecked. No measured shift was compared for Be. Measured with Ti alone, in other stacks: about +0.25 V for 1 nm of its oxide (Maeng et al., Applied Physics Letters 96, 082905, 2010).", "limits": "There is no silicon channel, gate metal or fixed charge, and the layer was put at the interface by hand. The potentials have no explicit long-range electrostatics. PET-MAD's energies favour large dipoles more than r²SCAN's do, so it probably exaggerates differences between layers. The slab's free faces can set its gap. The melt's height is fixed by an assumed volume for each oxide, which the added thickness mostly repeats.", "note": "This is one small glass. Its step scatters from glass to glass by 0.6 to 1.2 V, depending on the layer, so only the mean of many is a prediction. A state's shares are as the DFT code divides it among the atoms, and another division would give other shares.", "zero_of_the_shifts": "The blank only adds HfO₂ to HfO₂, which should shift nothing, yet its vacuum step lies 0.26 ± 0.05 V from that of the stack with no layer, for an unknown cause. So the zero of these shifts is unsure by about that much, and those from the blank were mostly more negative than the measured ones.", "threshold_shift_of_all_cells_V": {"mean": 0.081, "standard_error": 0.068, "cells": 128, "mean_from_the_stack_with_no_layer": 0.345}, "r2SCAN": {"vacuum_step_hafnia_less_silica_eV": -1.549, "slab_gap_eV": 2.969, "highest_filled_state_shares": {"O": 0.96, "Si": 0.03, "Hf": 0.0, "Be": 0.0, "Ti": 0.0}, "lowest_empty_state_shares": {"O": 0.25, "Si": 0.0, "Hf": 0.06, "Be": 0.01, "Ti": 0.68}, "threshold_shift_V": 0.154, "largest_force_left_eV_per_angstrom": 0.087, "dopants": {"Be": {"effective_coordination_number": 3.31, "oxygen_bond_angstrom": 1.593, "share_of_its_oxygens_on_Si": 0.36, "share_of_its_oxygens_on_Hf": 0.64}, "Ti": {"effective_coordination_number": 4.51, "oxygen_bond_angstrom": 1.873, "share_of_its_oxygens_on_Si": 0.18, "share_of_its_oxygens_on_Hf": 0.76}}, "Si_O_Si_bridges": 44, "oxygens_on_one_Si": 9, "O_O_bonds": 0}, "structure_from_the_learned_potentials": {"cell_angstrom": [10.5, 10.5, 28.0], "elements": "O O Si O Si O O O O O Si Si O O O O O O O Si O O Si O O O O O Si O O O O Si O Si O Si O O Si O O O Si O O O Si O Si Si Si Si Si O O O O O O O O O Si Si Si Si O Si O Si O O O Hf O O O O O O O Hf Hf O O O O O Hf Hf O O O O O O Hf Hf O O Hf O Hf O O Hf Hf O Hf Hf O O Hf O Hf O O Hf O O O O O O Hf O Hf O O Hf O O O Hf O Hf Hf O O Hf Hf O O O O O Be Ti Be O O Ti Ti O O O O Be Be O Ti O", "tags": "11101100100001111100010011001010101110101001101101000000001100000111111121221212111222211121221111211111122112211222122221212222112211121122211211111111111111111111", "positions_angstrom": [[0.936, 3.274, 11.727], [10.161, 4.695, 9.392], [2.262, 0.433, 9.358], [2.556, 7.418, 8.631], [0.242, 1.914, 11.158], [2.278, 9.36, 12.568], [2.048, 0.667, 7.804], [3.734, 3.728, 5.87], [1.623, 9.512, 9.789], [0.396, 8.59, 7.586], [4.088, 7.032, 8.281], [5.14, 9.681, 6.752], [4.251, 5.845, 7.193], [2.587, 1.201, 13.826], [4.785, 9.54, 11.565], [7.469, 3.485, 12.48], [0.035, 7.333, 9.758], [0.631, 5.762, 11.638], [7.866, 5.01, 7.481], [4.957, 4.532, 6.555], [5.914, 10.472, 7.953], [8.303, 10.474, 9.117], [1.022, 4.642, 8.444], [4.654, 8.32, 7.491], [6.465, 1.163, 10.415], [6.493, 8.839, 10.06], [7.579, 8.41, 7.782], [7.849, 2.363, 8.221], [1.504, 0.054, 13.201], [9.134, 9.117, 5.71], [0.331, 0.8, 12.362], [1.551, 3.405, 7.532], [7.019, 4.094, 9.897], [1.189, 8.236, 8.935], [6.366, 0.585, 14.312], [9.991, 5.955, 10.471], [6.702, 7.764, 12.194], [7.139, 3.821, 8.301], [4.425, 5.66, 14.274], [9.204, 5.132, 5.338], [1.74, 4.632, 11.283], [6.347, 9.361, 5.676], [3.873, 10.435, 6.079], [2.13, 4.734, 9.672], [5.482, 8.023, 11.052], [7.524, 7.031, 5.595], [8.448, 6.504, 13.846], [1.314, 1.536, 10.027], [2.306, 0.413, 6.22], [3.85, 0.523, 9.64], [7.704, 5.474, 5.933], [7.001, 9.549, 8.776], [0.225, 5.644, 5.726], [2.143, 3.384, 5.99], [7.676, 8.526, 6.157], [5.615, 3.677, 7.772], [6.231, 4.824, 5.526], [2.024, 1.841, 5.487], [4.852, 7.018, 9.764], [9.197, 1.954, 10.598], [0.423, 7.21, 5.27], [0.58, 5.734, 7.32], [1.295, 9.807, 5.555], [1.266, 4.502, 5.161], [0.193, 8.676, 5.995], [4.396, 5.726, 12.607], [7.234, 4.683, 11.386], [7.942, 1.455, 9.632], [8.498, 5.742, 11.132], [7.496, 7.816, 13.589], [2.195, 5.156, 17.449], [4.952, 0.585, 10.842], [9.208, 7.099, 21.004], [9.798, 4.295, 15.484], [7.458, 9.852, 22.777], [5.71, 8.563, 22.398], [4.302, 0.583, 18.958], [2.212, 4.579, 20.814], [2.358, 10.148, 16.586], [3.962, 2.169, 22.836], [2.911, 7.443, 16.516], [4.14, 9.014, 14.372], [6.81, 3.349, 15.465], [9.214, 3.32, 22.402], [0.459, 0.735, 21.303], [5.716, 4.571, 20.817], [0.464, 2.169, 22.831], [4.834, 3.208, 17.738], [10.036, 3.469, 18.027], [8.625, 1.85, 14.478], [9.208, 8.564, 22.396], [8.992, 10.233, 18.558], [3.955, 9.853, 22.772], [7.459, 7.411, 22.824], [4.124, 5.884, 19.211], [0.442, 6.029, 19.186], [3.794, 8.591, 18.892], [7.281, 0.476, 19.203], [7.46, 5.98, 21.298], [9.182, 10.499, 15.019], [0.582, 1.912, 16.047], [3.121, 4.831, 12.121], [5.658, 9.467, 18.762], [0.554, 6.983, 15.04], [2.306, 10.175, 18.659], [3.957, 7.413, 22.824], [3.96, 4.608, 22.769], [2.41, 6.769, 18.531], [9.14, 5.176, 18.684], [0.455, 9.854, 22.768], [3.958, 5.982, 21.298], [8.663, 2.899, 16.428], [7.359, 5.965, 19.238], [7.464, 2.167, 22.838], [3.96, 0.735, 21.31], [0.461, 4.61, 22.765], [4.74, 7.264, 15.61], [5.714, 9.822, 20.819], [2.21, 7.102, 21.0], [5.714, 3.317, 22.404], [2.212, 1.849, 21.015], [7.597, 3.901, 17.866], [5.709, 7.095, 21.007], [0.396, 0.384, 19.131], [2.207, 9.825, 20.814], [9.212, 4.574, 20.814], [2.213, 3.321, 22.4], [5.713, 1.846, 21.022], [1.408, 3.429, 17.337], [8.96, 6.468, 16.973], [9.21, 1.85, 21.018], [7.461, 0.732, 21.311], [1.198, 8.452, 18.16], [8.646, 0.886, 16.882], [5.432, 9.179, 16.738], [2.209, 8.565, 22.393], [4.35, 1.245, 16.176], [5.771, 4.79, 18.608], [0.459, 5.984, 21.292], [7.464, 4.608, 22.772], [9.204, 9.825, 20.817], [1.202, 8.513, 16.119], [4.699, 3.841, 15.722], [0.46, 7.414, 22.82], [0.682, 10.082, 14.596], [7.714, 8.636, 18.274], [8.408, 9.161, 13.844], [5.794, 5.282, 11.915], [3.879, 2.012, 13.195], [2.25, 1.345, 15.741], [8.588, 7.946, 17.212], [4.912, 2.889, 13.943], [2.485, 1.833, 17.918], [5.101, 10.297, 15.309], [6.862, 2.42, 13.871], [4.232, 7.326, 12.202], [5.314, 5.626, 16.741], [2.762, 3.233, 15.704], [6.488, 7.747, 14.852], [4.127, 1.779, 17.828], [3.725, 8.862, 12.758], [4.367, 1.599, 11.89], [9.563, 6.035, 15.195], [9.605, 9.05, 16.594]]}, "structure_after_r2SCAN": {"cell_angstrom": [10.5, 10.5, 28.0], "elements": "O O Si O Si O O O O O Si Si O O O O O O O Si O O Si O O O O O Si O O O O Si O Si O Si O O Si O O O Si O O O Si O Si Si Si Si Si O O O O O O O O O Si Si Si Si O Si O Si O O O Hf O O O O O O O Hf Hf O O O O O Hf Hf O O O O O O Hf Hf O O Hf O Hf O O Hf Hf O Hf Hf O O Hf O Hf O O Hf O O O O O O Hf O Hf O O Hf O O O Hf O Hf Hf O O Hf Hf O O O O O Be Ti Be O O Ti Ti O O O O Be Be O Ti O", "tags": "11101100100001111100010011001010101110101001101101000000001100000111111121221212111222211121221111211111122112211222122221212222112211121122211211111111111111111111", "positions_angstrom": [[0.964, 3.348, 11.691], [10.16, 4.711, 9.403], [2.242, 0.458, 9.355], [2.556, 7.418, 8.631], [0.216, 2.016, 11.123], [2.281, 9.577, 12.372], [2.048, 0.667, 7.804], [3.734, 3.728, 5.87], [1.634, 9.523, 9.769], [0.396, 8.59, 7.586], [4.088, 7.032, 8.281], [5.14, 9.681, 6.752], [4.251, 5.845, 7.193], [2.65, 1.335, 13.736], [4.793, 9.684, 11.471], [7.404, 3.686, 12.419], [0.024, 7.369, 9.743], [0.584, 5.818, 11.627], [7.866, 5.01, 7.481], [4.957, 4.532, 6.555], [5.914, 10.472, 7.953], [8.307, 10.483, 9.113], [1.022, 4.642, 8.444], [4.654, 8.32, 7.491], [6.471, 1.222, 10.368], [6.59, 8.822, 10.087], [7.579, 8.41, 7.782], [7.849, 2.363, 8.221], [1.525, 0.216, 13.108], [9.134, 9.117, 5.71], [0.282, 0.981, 12.391], [1.551, 3.405, 7.532], [6.984, 4.177, 9.867], [1.189, 8.236, 8.935], [6.01, 0.906, 14.148], [9.963, 6.007, 10.44], [6.594, 7.989, 12.328], [7.139, 3.821, 8.301], [4.378, 5.969, 14.184], [9.204, 5.132, 5.338], [1.726, 4.727, 11.259], [6.347, 9.361, 5.676], [3.873, 10.435, 6.079], [2.128, 4.791, 9.656], [5.471, 8.134, 11.041], [7.524, 7.031, 5.595], [8.557, 6.932, 13.767], [1.274, 1.551, 10.019], [2.306, 0.413, 6.22], [3.821, 0.644, 9.613], [7.704, 5.474, 5.933], [7.001, 9.549, 8.776], [0.225, 5.644, 5.726], [2.143, 3.384, 5.99], [7.676, 8.526, 6.157], [5.615, 3.677, 7.772], [6.231, 4.824, 5.526], [2.024, 1.841, 5.487], [4.871, 7.084, 9.745], [9.175, 2.026, 10.58], [0.423, 7.21, 5.27], [0.58, 5.734, 7.32], [1.295, 9.807, 5.555], [1.266, 4.502, 5.161], [0.193, 8.676, 5.995], [4.352, 5.917, 12.528], [7.177, 4.852, 11.31], [7.951, 1.463, 9.615], [8.454, 5.881, 11.066], [7.491, 8.186, 13.644], [1.977, 5.485, 17.333], [4.944, 0.724, 10.785], [9.076, 7.631, 20.835], [9.869, 4.562, 15.497], [7.326, 10.384, 22.608], [5.579, 9.095, 22.229], [4.104, 1.105, 18.786], [2.08, 5.111, 20.645], [2.442, 10.49, 16.389], [3.83, 2.701, 22.667], [2.892, 7.76, 16.45], [4.077, 9.188, 14.219], [6.61, 3.681, 15.355], [9.082, 3.852, 22.233], [0.328, 1.267, 21.134], [5.584, 5.103, 20.648], [0.332, 2.701, 22.662], [4.597, 3.666, 17.658], [9.86, 3.798, 17.914], [8.386, 2.157, 14.422], [9.077, 9.096, 22.227], [8.868, 10.621, 18.437], [3.823, 10.385, 22.603], [7.327, 7.944, 22.655], [4.003, 6.368, 19.049], [0.272, 6.506, 19.025], [3.718, 9.089, 18.783], [7.17, 0.942, 19.04], [7.328, 6.512, 21.129], [9.273, 10.929, 14.963], [0.368, 2.013, 15.694], [3.096, 4.982, 12.086], [5.515, 9.97, 18.594], [0.592, 7.232, 15.012], [2.182, 10.622, 18.502], [3.825, 7.946, 22.655], [3.828, 5.141, 22.601], [2.273, 7.127, 18.393], [9.01, 5.562, 18.541], [0.324, 10.387, 22.599], [3.826, 6.514, 21.129], [8.423, 3.246, 16.328], [7.249, 6.403, 19.066], [7.332, 2.699, 22.67], [3.829, 1.267, 21.141], [0.33, 5.142, 22.596], [4.727, 7.606, 15.484], [5.582, 10.354, 20.65], [2.079, 7.634, 20.831], [5.582, 3.85, 22.235], [2.081, 2.382, 20.847], [7.422, 4.294, 17.747], [5.578, 7.628, 20.838], [0.278, 0.808, 18.961], [2.076, 10.357, 20.645], [9.08, 5.106, 20.645], [2.081, 3.853, 22.231], [5.581, 2.378, 20.854], [1.069, 3.91, 16.863], [8.881, 6.86, 16.807], [9.079, 2.382, 20.849], [7.33, 1.264, 21.142], [1.152, 8.878, 18.017], [8.534, 1.282, 16.784], [5.279, 9.656, 16.56], [2.077, 9.098, 22.224], [4.224, 1.813, 16.045], [5.631, 5.214, 18.459], [0.327, 6.516, 21.123], [7.333, 5.14, 22.603], [9.072, 10.357, 20.648], [1.214, 8.84, 15.998], [4.524, 4.163, 15.595], [0.328, 7.946, 22.651], [0.713, 10.194, 14.454], [7.564, 9.067, 18.069], [8.311, 9.599, 13.865], [5.759, 5.499, 11.834], [3.837, 2.269, 13.052], [2.137, 1.713, 15.608], [8.453, 8.362, 17.002], [4.756, 3.27, 13.777], [2.209, 2.276, 17.583], [4.752, 10.704, 15.174], [6.658, 2.686, 13.768], [4.157, 7.496, 12.086], [5.194, 5.959, 16.608], [2.518, 3.619, 15.371], [6.599, 7.986, 14.991], [3.882, 2.273, 17.669], [3.702, 9.045, 12.619], [4.414, 1.79, 11.808], [9.584, 6.352, 15.121], [9.57, 9.443, 16.486]]}, "run_times": ["melt and quench of 2 cells with the learned potential PET-MAD, 64 runs (164 atoms): 2,217 to 6,527 s each on 4 vCPUs (AMD EPYC, Intel Xeon).", "r²SCAN relaxation, 128 runs (164 atoms): 104 to 839 s each on 16 vCPUs (AMD EPYC, Intel Xeon).", "HSE06 single point, 4 runs (164 atoms): 380 to 562 s each on 16 vCPUs (AMD EPYC)."]}